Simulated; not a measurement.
{"formula": "LaV(PO4)2", "space_group": "C2/m", "property": "magnetic ordering temperature, exchange couplings and magnons", "method": {"name": "r²SCAN+U (U = 1 eV on V) fit to collinear orders' energies, with a classical Monte Carlo", "program": "The DFT code and UppASD 6.0.2", "known_error": "On oxides and fluorides with a U it was mostly too low, and came within a quarter of the measured ordering temperature for 7 of 9 in our first test but only 1 of 11 in a second, where it gave 0.1 to 2 times the measured one, and it was far too high for a ferromagnetic iodide."}, "notes": ["The couplings are from the energies of collinear orders, with the relaxed crystal held. 16 runs were made, in cells of up to 48 atoms. The k-meshes have 16 to 36 points.", "The magnons are from linear spin-wave theory without anisotropy.", "The Curie–Weiss temperature is much rougher than an ordering temperature, and can have the wrong sign where couplings compete.", "A coupling's neighbours are the number of such pairs that an atom of its first site has, on average.", "With the same couplings, quantum spins S would have mean-field and Curie–Weiss temperatures (S + 1)/S times as large as these classical ones.", "With a U the couplings and magnons may still be too strong. Classical spins order too low, which can hide that in the temperature.", "The remaining notes are on the crystal's structure and ground state.", "In our tests on oxides, the gap in r²SCAN with a U missed measured ones by 0.5 eV on average, and was about as often too wide as too narrow.", "r²SCAN+U can choose the wrong magnetic order, or give one to a crystal that really has none.", "With a U, an order of the d orbitals can distort a crystal far more than it really does."], "caution": "Some of these results are doubtful; see the notes after them.", "values": {"neel_temperature_K": 5.2, "mean_field_temperature_K": 11, "curie_weiss_temperature_K": -17, "model_keeps_the_order": true, "magnon_bandwidth_meV": 3.6, "fastest_magnon_speed_km_per_s": 2.4, "slowest_magnon_speed_km_per_s": 0.52, "mean_spins_with_what_they_induce_μB": {"V": 2.0}, "chief_couplings": [{"pair": "V–V", "distance_Å": 5.12, "neighbours": 4, "spins": "opposed", "J_meV": -0.88}, {"pair": "V–V", "distance_Å": 5.12, "neighbours": 2, "spins": "parallel", "J_meV": -0.37}, {"pair": "V–V", "distance_Å": 6.79, "neighbours": 2, "spins": "opposed", "J_meV": -0.04}, {"pair": "V–V", "distance_Å": 8.44, "neighbours": 4, "spins": "parallel", "J_meV": 0.01}, {"pair": "V–V", "distance_Å": 8.5, "neighbours": 4, "spins": "opposed", "J_meV": 0.0}]}, "structure": {"cell": {"a": 8.865, "b": 5.116, "c": 6.794, "beta": 90.98}, "sites": [["La", "2a", 0, 0, 0], ["V", "2c", 0, 0, 0.5], ["P", "4i", 0.3337, 0, 0.2365], ["O", "4i", 0.1713, 0, 0.3073], ["O", "4i", 0.3324, 0, 0.0118], ["O", "8j", 0.0816, 0.2548, 0.6919]], "relaxed_in": "r²SCAN+U (U = 1 eV on V)", "starting_structure": "a calculated one from the Alexandria database"}, "ground_state": {"method": "r²SCAN+U", "program": "dft", "energy_above_hull_meV_per_atom": 44, "magnetic_order": "antiferromagnetic"}, "notes_on_the_results": {"notes": ["They are fitted to E = −Σ J e·e over pairs of unit vectors, so a positive J favours parallel spins. There are 7 couplings, out to 8.9 Å, which take in those of longer bonds. Of the couplings, 2 are too small to tell from none, and taken as none. The fit has no separate term for one bond within that reach, at 8.86 Å, so its coupling is either missing or taken in by others. The fit misses the energies by 0.00 meV per spin, where those energies span 3.6 meV per spin.", "All of one atom's couplings add up to: V +2.85 meV. In such a sum each counts as positive where it favours this order. In the model, parallel spins lie 3.6 meV per spin above this order, with the structure held.", "In the model this order is stable against every small turn, so no spiral, canting or other order lies lower.", "The remaining notes are on the crystal's structure and ground state.", "The crystal's relaxation began in space group P-3m1 with 12 atoms in the primitive cell, and didn't keep that symmetry."]}, "run_times": {"this_property": ["r²SCAN+U single point, 16 runs (spin-polarised): from 6 s (24 atoms, 36 k-points) to 30 s (48 atoms, 18 k-points) on 16 vCPUs, summing to 4.9 min.", "UppASD, classical Heisenberg Monte Carlo temperature scan with the model's ground state and spin waves (2 spins and 16 couplings per cell, supercells of some thousands of spins): 23 s on 16 vCPUs (AMD EPYC).", "Together these used 85 vCPU-minutes."]}}